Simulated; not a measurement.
{"formula": "Li2AgNpS4", "space_group": "P2/m", "property": "magnetic ground state among collinear orders", "method": {"name": "r²SCAN", "program": "dft", "known_error": "On compounds of Ce, Yb and the actinides in our tests, it told rightly whether a magnet has a net moment or is an antiferromagnet in 29 of 41, and gave moments to 30 of 43 that have no magnetic order."}, "notes": ["The moments are spins alone, and a site's is that within a sphere whose radius is about 0.4 of its atom's shortest bond.", "A label such as S1 counts that element's sites, in the structure's order.", "The values with spin–orbit coupling rest on a further run, with no atom moved and the spins started along c. All the others leave it out. A small change in an actinide's spin doesn't show that the coupling matters little.", "The polarisation is averaged over about 0.1 eV.", "A partly filled 5f shell has several states in r²SCAN, and a calculation can end in one that is up to 0.1 eV per atom above the lowest, with another gap and another ranking of the magnetic orders.", "The moments on neptunium are the spins alone, without the orbital moment, which opposes the spin and is usually as large or larger. The real moments on neptunium, and their order, may be quite different, or they may vanish.", "r²SCAN can give a metal moments that are too large, or that the real one lacks, and can choose the wrong order."], "caution": "Some of these results are doubtful; see the notes after them.", "structure": {"cell": {"a": 6.272, "b": 3.935, "c": 6.514, "beta": 107.56}, "sites": [["Li", "1a", 0, 0, 0], ["Li", "1e", 0.5, 0.5, 0], ["Ag", "1f", 0, 0.5, 0.5], ["Np", "1g", 0.5, 0, 0.5], ["S", "2m", 0.2657, 0, 0.7605], ["S", "2n", 0.2523, 0.5, 0.253]], "relaxed_in": "r²SCAN", "starting_structure": "a calculated one from the Alexandria database"}, "values": {"magnetic_order": "ferromagnetic", "kind_of_order_is_decided_in_this_method": false, "net_moment_μB_per_formula_unit": 2.03, "magnetisation_T": 0.15, "site_moments_μB": {"Ag": -0.14, "Np": 2.63, "S1": -0.2, "S2": -0.12}, "spin_polarisation_at_fermi_level_percent": 58, "with_spin_orbit": {"sizes_of_spin_moments_μB": {"Np": 2.44, "S": 0.15}, "net_spin_moment_μB_per_formula_unit": 1.9}, "without_it_on_the_same_k_points": {"sizes_of_spin_moments_μB": {"Np": 2.63, "S": 0.16}, "net_spin_moment_μB_per_formula_unit": 2.02}, "list_of_orders": [{"order": "parallel spins", "energy_meV_per_magnetic_atom": 0}, {"order": "spins opposed in none of the Np–Np pairs at 3.94 Å, none at 6.27 Å and all at 6.51 Å", "energy_meV_per_magnetic_atom": 1.5}, {"order": "spins opposed in none of the Np–Np pairs at 3.94 Å, half at 6.27 Å and none at 6.51 Å", "energy_meV_per_magnetic_atom": 9.1}, {"order": "spins opposed in none of the Np–Np pairs at 3.94 Å, all at 6.27 Å and none at 6.51 Å", "energy_meV_per_magnetic_atom": 16.7}, {"order": "spins opposed in all of the Np–Np pairs at 3.94 Å, all at 6.27 Å and all at 6.51 Å", "energy_meV_per_magnetic_atom": 34}]}, "ground_state": {"method": "r²SCAN", "program": "dft", "energy_above_hull_meV_per_atom": 64}, "notes_on_the_results": {"notes": ["By their coarse meshes of k-points, the list's energies can be several meV off.", "The magnetic order is undecided, since the lowest states are too close to rank with confidence. One of them has opposed spins and no net moment, and the values are for another.", "This is the lowest state found from ten collinear starts. The list's distances and energies, per Np, are from rougher runs with fewer k-points, on the structure relaxed from parallel spins. With the full k-points, and relaxed only where that promised a gain, the best other state lies 1.2 meV per Np higher. The list leaves out further states, from +26 up.", "It isn't a half-metal: the minority spin has a gap of 1.26 eV, but the Fermi level lies 0.10 eV below it. r²SCAN puts the filled 5f levels of neptunium too high and the empty ones too low, which can close a gap, and then makes its magnetic order and spin polarisation unreliable."]}}